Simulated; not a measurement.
{"formula": "K4TlCl5", "space_group": "I4/m", "property": "effective masses", "method": {"name": "r²SCAN+rVV10 without spin–orbit coupling or phonons, as the bare bands' conductivity masses, averaged over each edge's carriers at 300 K", "program": "The DFT code and BoltzTraP2 26.3.1", "known_error": "Without spin–orbit coupling, masses in compounds of Tl, Pb, Bi, Po or At can be far off, and in our tests on two lead chalcogenides were about four times the measured ones or more."}, "notes": ["A carrier's mass is the harmonic mean over directions.", "The distance to the next band is the least at one k-point, among the states within 0.1 eV of the edge.", "Spin–orbit coupling on its heavy atoms can change the masses markedly.", "Coordinates of k are in the reciprocal axes of the conventional cell.", "The remaining notes are on the crystal's structure and ground state.", "Without spin–orbit coupling, the gap in r²SCAN+rVV10 of a halide of Tl or Pb is typically about 10% too narrow.", "With spin–orbit coupling a gap in r²SCAN+rVV10 is usually too narrow, so it needn't be nearer the real one than the gap without."], "values": {"electron_mass_mₑ": 0.69, "electron_masses_by_direction_mₑ": {"in the ab plane": 46, "along c": 0.23}, "electron_density_of_states_mass_mₑ": 5.2, "effective_density_of_conduction_states_at_300_K_per_cm3": 3e+20, "conduction_bottom_at": "zone-boundary point k = (0.5, 0, 0.5)", "distance_to_the_next_conduction_band_eV": 0.29, "hole_mass_mₑ": 1.0, "hole_masses_by_direction_mₑ": {"in the ab plane": 33, "along c": 0.34}, "hole_density_of_states_mass_mₑ": 5.1, "effective_density_of_valence_states_at_300_K_per_cm3": 2.9e+20, "valence_top_at": "zone-boundary point k = (0.5, 0.5, 0.5)", "distance_to_the_next_valence_band_eV": 1.39}, "structure": {"cell": {"a": 9.902, "c": 6.263}, "sites": [["K", "8h", 0.2003, 0.3973, 0], ["Tl", "2a", 0, 0, 0], ["Cl", "2b", 0, 0, 0.5], ["Cl", "8h", 0.1018, 0.6945, 0]], "relaxed_in": "r²SCAN+rVV10", "starting_structure": "a calculated one from the Alexandria database"}, "ground_state": {"method": "r²SCAN+rVV10", "program": "dft", "energy_above_hull_meV_per_atom": 7, "magnetic_order": "none"}, "run_times": {"this_property": ["r²SCAN+rVV10 single point with band energies (10 atoms, 32 k-points, bands at 31 k-points): 7 s on 4 vCPUs (AMD EPYC).", "r²SCAN+rVV10 single point with band energies, 5 runs (10 atoms, 32 k-points): from 6 s (bands at 256 k-points) to 13 s (bands at 320 k-points) on 16 vCPUs, summing to 42 s.", "BoltzTraP2, band interpolation and Boltzmann transport (10 atoms, 4 bands, 686 irreducible k-points): 14 s on 4 vCPUs (AMD EPYC).", "Together these used 13 vCPU-minutes."]}}